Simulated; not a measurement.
{"molecule": "W(O)Me", "what": "The cross section and rate for the ionisation of methyloxotungsten by electrons, with its polarisability, in the gas", "formula": "CH3OW", "ligands": {"Me": "methyl"}, "about": "Each species is calculated as one molecule in vacuum, in its lowest form found. Molecules are chosen to fill series, and some have never been made.", "series": ["The ions of M(O)Me, in the gas", "The ions of W(O)X, in the gas", "The ions of WOₙMe, in the gas", "The ions of W(O)Meₙ, in the gas"], "method": {"structure": "The lowest form found of the neutral, a quartet, from starts that the learned potential OrbMol-v2 proposed. It was relaxed in ωB97X-D3(BJ), in PySCF.", "cross_section": "The binary-encounter-Bethe (BEB) model of Kim and Rudd (Phys. Rev. A 50, 3954), a formula with no fitted constant, on the binding and kinetic energies of Hartree–Fock orbitals from PySCF 2.15.1. Those are in def2-TZVP. The level with the largest share (95%) of the orbital that ωB97X-D3(BJ)'s ion lacks is moved to ωB97M-V's vertical ionisation energy, as is any that lies above that, and the others keep Hartree–Fock's energies, which are often too deep. The rates depend strongly on those levels, so they're rougher than the peak. It's the total over all the ions that a collision gives, but leaves out excitation followed by autoionisation. Orbitals of like energies are listed together. Atoms beyond Ne have that basis uncontracted, and SBKJC core potentials, after Huo and Kim (Chem. Phys. Lett. 319, 576). Ionisation from those cores is left out.", "on_G₀W₀'s_levels": "The same sum, on ωB97X-D3(BJ)'s orbitals in that basis, with their binding energies from PySCF's G₀W₀ (density-fitted, by analytic continuation), and with no level moved. Each estimates a band of the photoelectron spectrum, without spin–orbit coupling, though beyond about 20 eV a real band often breaks up into satellites. Levels that DFT puts deeper than 40 eV only keep DFT's energies, and are marked so. A level's make-up is Löwdin's, in the free atoms' orbitals. Each spin has levels of its own, which only roughly stand for the ion's multiplets.", "dipole_and_polarisability": "ωB97M-V without its VV10 term, in PySCF, with all electrons in x2c-TZVPPall and diffuse functions. The polarisability is the electronic part alone, from the dipole in small static fields."}, "checks_against_measurements": ["On 1 measured peak cross section of a transition metal's compound, BEB on Hartree–Fock's levels is off by 0.30 Å² (2.0%), but that is too few to judge. BEB on G₀W₀'s levels is off by 9.7%.", "The rates, and the cross sections away from the peak, aren't checked.", "On 23 measured first photoelectron bands of transition metals' compounds (mostly closed shells), G₀W₀ is off by a mean of 0.25 eV (2.6%) and at most 0.7 eV, which passes the limit of 5% that was set beforehand. Their deeper levels aren't checked.", "On 16 measured polarisabilities (of hydrides, halides, three metallocenes and OsO4), ωB97M-V is off by a mean of 0.31 Å³ (3.6%), which passes the limit of 6% that was set beforehand, as do its trends. It had no case like this one, so this counts as unchecked."], "vertical_ionisation_energy_eV": {"ωB97M-V": 8.05, "PBE0-D3(BJ)": 8.04, "r²SCAN-D4": 7.98, "B2GP-PLYP-D3(BJ)": 7.86, "CCSD(T)": 7.93}, "Hartree–Fock_orbitals_[binding_eV,kinetic_eV,electrons]": [[8.8, 32.1, 1, "moved to the ionisation energy"], [10.5, 35.9, 1], [10.7, 44.4, 1], [11.6, 34.8, 1], [12.0, 36.5, 1], [12.6, 46.0, 1], [14.0, 52.6, 1], [14.4, 51.3, 2], [14.7, 52.8, 2], [15.1, 29.3, 1], [15.2, 25.1, 1], [15.5, 33.2, 1], [15.5, 41.4, 1], [25.3, 33.2, 2], [32.3, 80.1, 1], [33.9, 83.9, 1], [51.4, 51.1, 2], [54.1, 49.2, 1], [56.5, 49.1, 3], [93.0, 36.9, 1], [95.9, 36.2, 1], [304.9, 435.9, 2], [559.4, 794.6, 2]], "BEB_cross_section_Å²": {"10 eV": 0.221, "12 eV": 0.6, "15 eV": 1.54, "20 eV": 3.67, "30 eV": 6.45, "50 eV": 8.65, "70 eV": 9.16, "100 eV": 8.98, "200 eV": 7.26, "500 eV": 4.34, "1000 eV": 2.65}, "its_peak": {"eV": 76, "Å²": 9.18}, "BEB_rate_coefficient_for_Maxwellian_electrons_m³_per_s": {"kT = 2 eV": {"value": 3.5e-16, "with_the_methods'_highest_and_lowest_ionisation_energies": [3.5e-16, 3.8e-16]}, "kT = 3 eV": {"value": 2.4e-15, "with_the_methods'_highest_and_lowest_ionisation_energies": [2.4e-15, 2.5e-15]}, "kT = 5 eV": {"value": 1.4e-14, "with_the_methods'_highest_and_lowest_ionisation_energies": [1.4e-14, 1.4e-14]}, "kT = 10 eV": {"value": 6.7e-14, "with_the_methods'_highest_and_lowest_ionisation_energies": [6.7e-14, 6.7e-14]}}, "on_G₀W₀'s_levels": {"G₀W₀_levels_[binding_eV,kinetic_eV,electrons,make-up]": [[7.9, 35.1, 1, "43% W 5d, 26% W 6s"], [8.8, 43.8, 1, "94% W 5d"], [9.2, 35.3, 1, "68% W 5d, 26% W 6s"], [10.5, 37.3, 1, "60% C 2p"], [11.0, 36.1, 1, "54% C 2p"], [12.6, 52.9, 3, "69% O 2p, 24% W 5d"], [12.9, 60.9, 2, "66% O 2p"], [13.0, 47.6, 1, "49% O 2p, 25% W 5d"], [14.3, 26.2, 2, "55% C 2p, 36% H 1s"], [14.4, 30.8, 2, "49% C 2p, 29% H 1s"], [22.1, 34.1, 2, "52% C 2s, 41% H 1s"], [27.9, 83.4, 2, "81% O 2s"], [47.7, 50.7, 2, "100% W 5p", "DFT's"], [49.9, 49.5, 4, "97% W 5p", "DFT's"], [84.8, 37.1, 2, "98% W 5s", "DFT's"], [279.1, 435.5, 2, "99% C 1s", "DFT's"], [523.1, 793.9, 2, "100% O 1s", "DFT's"]], "BEB_cross_section_Å²": {"8 eV": 0.00622, "10 eV": 0.381, "12 eV": 1.02, "15 eV": 2.41, "20 eV": 4.88, "30 eV": 7.96, "50 eV": 10.2, "70 eV": 10.7, "100 eV": 10.4, "200 eV": 8.28, "500 eV": 4.9, "1000 eV": 2.98}, "its_peak": {"eV": 72, "Å²": 10.7}, "BEB_rate_coefficient_for_Maxwellian_electrons_m³_per_s": {"kT = 2 eV": 5.4e-16, "kT = 3 eV": 3.5e-15, "kT = 5 eV": 1.9e-14, "kT = 10 eV": 8.4e-14}, "agreement": "Its first level, at 7.94 eV, is 1% below ωB97M-V's vertical ionisation energy without its spin–orbit shift. Its peak is 17% above that on Hartree–Fock's levels, and its rate at kT = 3 eV is 47% above theirs."}, "in_ωB97M-V": {"dipole_moment_D": 2.89, "mean_polarisability_Å³": 9.52}, "atoms_in_ωB97X-D3(BJ)_Å": "W 0.000 0.000 0.000; O 0.699 -1.099 -1.073; C 0.419 0.183 2.087; H 0.774 1.204 2.297; H 1.156 -0.519 2.480; H -0.514 0.052 2.656", "run_times": ["ωB97X-D3(BJ) relaxations of a neutral species, with its vibrations, and its single points in four functionals and with spin–orbit coupling, and its ions at that structure, its Hartree–Fock orbitals and its dipole in small fields, in PySCF (6 atoms): 888 s on 4 vCPUs (AMD EPYC).", "ωB97X-D3(BJ) single points of a neutral and its cation, with the neutral's Hartree–Fock orbitals and G0W0 levels, in PySCF (6 atoms): 37 s on 4 vCPUs (AMD EPYC)."]}